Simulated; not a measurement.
{"formula": "Zr2Ti4N3S3", "space_group": "C2/c", "property": "plasma frequency and Fermi velocity", "method": {"name": "r²SCAN", "program": "The DFT code and BoltzTraP2 26.3.1", "known_error": "In our tests on 28 metals, its plasma frequencies missed the measured ones by 13% in the median and were mostly too high, most of all in the magnets Fe and FeSn, at 1.7 and 2.6 times the measured."}, "notes": ["BoltzTraP2 interpolated the bands from 481 irreducible k-points. The sums over the Fermi surface are at 300 K, without spin–orbit coupling. The plasma frequency is Drude's, unscreened. All electrons are taken to have one mean free path λ, which isn't calculated. Correlations that make electrons heavier are left out."], "structure": {"cell": {"a": 9.83, "b": 5.674, "c": 11.795, "beta": 106.07}, "sites": [["Zr", "8f", 0.0503, 0.0835, 0.8991], ["Ti", "8f", 0.1142, 0.419, 0.0921], ["Ti", "8f", 0.2183, 0.4154, 0.4079], ["N", "4c", 0.25, 0.25, 0], ["N", "8f", 0.0859, 0.2582, 0.5], ["S", "4e", 0, 0.5653, 0.25], ["S", "8f", 0.1759, 0.0929, 0.2501]], "relaxed_in": "r²SCAN", "starting_structure": "a calculated one from the Open Quantum Materials Database"}, "values": {"plasma_frequency_eV": 3.71, "rms_fermi_velocity_1e5_m_per_s": 3.99, "resistivity_times_mean_free_path_1e-16_ohm_m2": 14.7, "lowest_plasma_frequency_eV": 2.78, "highest_plasma_frequency_eV": 4.11, "resistivity_times_mean_free_path_along_best_axis_1e-16_ohm_m2": 12.2, "resistivity_times_mean_free_path_along_worst_axis_1e-16_ohm_m2": 25.3}, "ground_state": {"method": "r²SCAN", "program": "dft", "energy_above_hull_meV_per_atom": 113, "magnetic_order": "none"}, "notes_on_the_results": {"notes": ["The plasma frequency is 4.11 eV along a, 4.09 along b and 2.78 normal to the ab plane, with a root mean square of 3.71. On their own k-mesh, these sums have 0.44 states per eV and atom at the Fermi level.", "The resistivity times λ is 12.2 × 10⁻¹⁶ Ω m² along a, 12.2 along b and 25.3 normal to the ab plane, with a harmonic mean of 14.7."]}, "run_times": {"this_property": ["r²SCAN single point with band energies, 5 runs (24 atoms, 144 k-points): from 28 s (bands at 69 k-points) to 1.7 min (bands at 320 k-points) on 16 vCPUs, summing to 5.8 min.", "BoltzTraP2, band interpolation and Boltzmann transport, 3 runs (24 atoms, 12 bands): from 3 s (69 irreducible k-points) to 4 s (481 irreducible k-points) on 4 vCPUs (AMD EPYC), summing to 10 s.", "Together these used 94 vCPU-minutes."]}}